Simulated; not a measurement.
{"property": "core-level binding energies and their shifts (XPS)", "surface": "Ru(0001), with a quarter layer of O in hcp hollows (2×2)", "species": "BuSH (butanethiol), adsorbed whole. Its S is bonded to 1 Ru of the surface. It donates 1 hydrogen bond.", "structure_from": "r²SCAN+rVV10 in our DFT code relaxed it, after a search with a learned potential. It's the lowest structure found in which the adsorbate stays whole, and its reactions, which may lead lower, weren't searched for. In that functional it lies at -1.92 eV from the clean slab and the free adsorbate.", "series": ["Core levels after adsorption of H2S and the thiols, RSH, on Ru(0001), with a quarter layer of O in hcp hollows (2×2), changing the group R", "Core levels after adsorption of butyl compounds, BuX, on Ru(0001), with a quarter layer of O in hcp hollows (2×2), changing the head group X", "Core levels after adsorption of BuSH on metals with adsorbed O, changing the metal, with its usual cover of O", "Core levels after adsorption of BuSH on the metals, nitrides and oxides that meet in selective deposition, changing the surface", "Core levels after adsorption of BuSH on Ru(0001), changing how the surface is ended"], "slab": "The slab was cut from the bulk crystal, with 4 atomic layers. The lowest 2 are held at the bulk's places. Here its cell has 64 Ru, 4 O, 4 C, S and 10 H in all, on 1.01 nm², which makes 0.99 of the added species per nm².", "definition": "A binding energy is the energy that takes one electron out of that atom's core shell, with the other electrons relaxed and the nuclei held, as in the main line of an X-ray photoelectron spectrum (XPS). It counts from the Fermi level. For a shift from a gas, the clean face's work function is added. A shift is this line less the other, so that a positive one is a higher binding energy. Its initial-state part is the change in the depth of the shell's Kohn–Sham level without a hole, and its final-state part is the rest, which is negative where the hole is better screened. Satellites, multiplets and vibrations are left out.", "method": "Plane-wave PAW DFT in VASP 6.6.1, in r²SCAN, RPBE and PBEsol, all on that one structure, with a cutoff of 450 eV, real-space projectors, Gaussian smearing of 0.15 eV, a shifted 3×3 mesh, and the Coulomb kernel cut off across the vacuum. The PAW files are Ru, O, C, S_GW and H. Each energy is the difference of two self-consistent total energies, with and without the hole (ΔSCF). The hole is spherical and has no spin, and the rest of the core is frozen. The runs have no spin. The electron goes to the Fermi level. Our own classical correction, for a charge and its mirror image with the calculated dipole, takes out the repulsion of the hole's periodic images. Charges are Bader's, from critic2, and count the hole's own. They're only a rough guide to a shift, since a hole makes its atom's basin swell, and the border between two atoms of one element moves easily. So a species' gain of Bader electrons overstates what the hole draws from the slab, most of all where its atom is bonded to the surface. A bond here is a distance within about 0.4 Å of the sum of two covalent radii.", "scale": "The calculation gives only differences, so each functional is made to match one measured line of each element, which no shift depends on: S 2p3/2 at 170.2 eV in H2S gas (as given by Jolly, 1980); C 1s at 290.84 eV in CH4 gas (as given by Wang and Chong, 2025); Ru 3d5/2 at 280 eV from the Fermi level in ruthenium (as given by the X-Ray Data Booklet).", "known_errors": "Our lab check was on faces of metals, clean and with atoms or small molecules. r²SCAN missed 19 measured shifts of the substrate's own top atoms by 0.07 eV on average, or 20% of their mean size (RPBE by 0.06 eV and PBEsol by 0.06 eV), and by 0.1 at most, and had the right sign in 15 of the 15 of 0.2 eV or more. It missed 34 binding energies by 0.20 eV on average, or 0.05% (RPBE by 0.26 eV and PBEsol by 0.27 eV), and by 0.7 at most. In a change of those from one species or surface to another it missed by 0.29 eV, or 23% of the changes' mean size. That met our own marks. It had no case like this one, with such a species on this sort of substrate, so these values' errors may be larger. On the molecules by which we chose the PAW files, r²SCAN's shifts differed on average from those of all-electron PySCF, whose whole core relaxes, by 0.29 eV for S (6%; 6 molecules; 0.05 eV in the final-state part alone), 0.05 eV for C (1%; 10 molecules; 0.03 eV in the final-state part alone) and 0.34 eV for Ru (5%; 3 molecules; 0.07 eV in the final-state part alone). In tests on Al, Cu or Ru, a line moved by 0.02 eV on average and 0.07 at most with the holes twice as far apart, at the same coverage (6 holes, in PBEsol); by 0.01 eV on average and 0.02 at most with a finer k-mesh (6 holes, in PBEsol); by 0.04 eV on average and 0.14 at most with a cutoff of 600 eV and exact projectors (6 holes, in r²SCAN). At the top of a tall species the holes' distance moved one by 0.11 eV. No thicker slab of a metal was tested. No shift of a surface species from a free molecule was checked against measurements, and such a one also has the error of the face's vacuum level. The lines are for this coverage, and include the field of the species in the other cells. In three PBEsol tests outside metals, a quarter of the coverage moved a line by 0.14 to 0.37 eV, or 14 to 27% of the species' change to the vacuum level. A line also depends on its structure: bonds 0.02 Å shorter moved one molecule's Hf 4f by 0.22 eV.", "substrate": {"about": "Its own lines are of a hole in a supercell of 96 atoms of the bulk crystal, at the slab's calculated lattice. The scales' crystals have lattices of their own, so even a pure metal's line can differ a little from the one that sets its scale.", "binding_energy_eV": {"Ru 3d5/2": {"r²SCAN": 279.99, "RPBE": 280.0, "PBEsol": 279.99}}, "clean_face's_work_function_eV": {"r²SCAN": 5.21, "RPBE": 5.02, "PBEsol": 5.3}, "work_function_with_the_species_in_r²SCAN_eV": 4.16}, "lines": [{"line": "S 2p3/2", "atom": "S1", "which_is": "S in BuSH, bonded to H and C, and to Ru of the surface", "atoms_like_it_with_itself": 1, "bond_lengths_ang": {"H": [1.35], "C": [1.84], "surface Ru": [2.4]}, "hydrogen_bonds": ["donated to O, 2.26 Å from the H"], "height_over_the_clean_face's_outermost_heavy_atom_ang": 1.2, "binding_energy_eV": {"r²SCAN": 163.32, "RPBE": 163.34, "PBEsol": 163.31}, "shifts": [{"from": "free BuSH's S bonded to H and C", "eV": {"r²SCAN": -0.51, "RPBE": -0.66, "PBEsol": -0.47}, "initial-state_part_in_r²SCAN_eV": 2.33, "final-state_part_in_r²SCAN_eV": -2.84}], "in_r²SCAN": {"bader_charge_without_and_with_the_hole_e": [0.0, -0.13], "species'_gain_of_bader_electrons_with_the_hole": 0.62, "correction_for_the_hole's_images_already_included_eV": -0.03}}, {"line": "C 1s", "atom": "C2", "which_is": "C in BuSH, bonded to 2 H, C and S", "atoms_like_it_with_itself": 1, "bond_lengths_ang": {"H": [1.09, 1.09], "C": [1.52], "S": [1.84]}, "height_over_the_clean_face's_outermost_heavy_atom_ang": 2.3, "binding_energy_eV": {"r²SCAN": 284.89, "RPBE": 284.89, "PBEsol": 284.87}, "shifts": [{"from": "free BuSH's C bonded to 2 H, C and S", "eV": {"r²SCAN": -1.18, "RPBE": -1.3, "PBEsol": -1.15}, "initial-state_part_in_r²SCAN_eV": 1.2, "final-state_part_in_r²SCAN_eV": -2.38}], "in_r²SCAN": {"bader_charge_without_and_with_the_hole_e": [-0.09, -1.07], "species'_gain_of_bader_electrons_with_the_hole": 0.57, "correction_for_the_hole's_images_already_included_eV": -0.07}}, {"line": "C 1s", "atom": "C3", "which_is": "C in BuSH, bonded to 2 H and 2 C", "atoms_like_it_with_itself": 2, "bond_lengths_ang": {"H": [1.09, 1.1], "C": [1.52, 1.53]}, "height_over_the_clean_face's_outermost_heavy_atom_ang": 2.7, "doubt": "With a hole in every cell the work function is under 2 eV, so the species probably draws too many electrons. In one such test, putting the holes twice as far apart cut those by 30%, and the line by 0.11 eV.", "binding_energy_eV": {"r²SCAN": 284.77, "RPBE": 284.81, "PBEsol": 284.72}, "shifts": [{"from": "free BuSH's C bonded to 2 H and 2 C (the mean of 2 such atoms, at 290.67 eV in r²SCAN)", "eV": {"r²SCAN": -0.69, "RPBE": -0.78, "PBEsol": -0.7}, "initial-state_part_in_r²SCAN_eV": 0.94, "final-state_part_in_r²SCAN_eV": -1.63}], "in_r²SCAN": {"bader_charge_without_and_with_the_hole_e": [0.08, -1.08], "species'_gain_of_bader_electrons_with_the_hole": 0.34, "range_of_the_like_atoms'_initial-state_shifts_from_this_one_eV": [0.0, 0.22], "correction_for_the_hole's_images_already_included_eV": -0.21}}, {"line": "C 1s", "atom": "C4", "which_is": "C in BuSH, bonded to 3 H and C", "atoms_like_it_with_itself": 1, "bond_lengths_ang": {"H": [1.09, 1.09, 1.11], "C": [1.52]}, "height_over_the_clean_face's_outermost_heavy_atom_ang": 2.3, "binding_energy_eV": {"r²SCAN": 284.3, "RPBE": 284.32, "PBEsol": 284.19}, "shifts": [{"from": "free BuSH's C bonded to 3 H and C", "eV": {"r²SCAN": -1.13, "RPBE": -1.26, "PBEsol": -1.18}, "initial-state_part_in_r²SCAN_eV": 1.01, "final-state_part_in_r²SCAN_eV": -2.14}], "in_r²SCAN": {"bader_charge_without_and_with_the_hole_e": [0.01, -1.12], "species'_gain_of_bader_electrons_with_the_hole": 0.34, "correction_for_the_hole's_images_already_included_eV": -0.14}}, {"line": "Ru 3d5/2", "atom": "Ru5", "which_is": "surface Ru bonded to 9 Ru, and to S of the species", "atoms_like_it_with_itself": 1, "bond_lengths_ang": {"Ru": "2.60 to 2.72", "species S": [2.4]}, "height_over_the_clean_face's_outermost_heavy_atom_ang": -1.1, "binding_energy_eV": {"r²SCAN": 279.64, "RPBE": 279.68, "PBEsol": 279.69}, "shifts": [{"from": "the substrate's own line", "eV": {"r²SCAN": -0.35, "RPBE": -0.32, "PBEsol": -0.3}, "initial-state_part_in_r²SCAN_eV": -0.36, "final-state_part_in_r²SCAN_eV": 0.01}], "in_r²SCAN": {"bader_charge_without_and_with_the_hole_e": [0.04, -0.25], "correction_for_the_hole's_images_already_included_eV": 0.0}}], "agreement_of_the_functionals": {"shifts_whose_sign_they_agree_on": 5, "shifts_whose_sign_they_disagree_on": 0, "their_mean_span": "0.12 eV, or 15% of the shifts' mean size"}, "clean_face's_top_atoms'_binding_energies_in_r²SCAN_eV": ["Ru bonded to O and 9 Ru, 1.1 Å deep: 280.10", "Ru bonded to 9 Ru, 1.2 Å deep: 279.49", "Ru bonded to 12 Ru, 3.2 Å deep: 280.20"], "structure": {"about": "In Å, with z along the outward normal. The atoms with lines are numbered, and the rest of the species and the slab's nearest atoms follow.", "cell_ang": [[10.788, 0.0, 0.0], [-5.394, 9.343, 0.0], [0.0, 0.0, 22.0]], "atoms": ["S1 0.00 0.00 0.00", "C2 -0.18 1.50 1.05", "C3 -1.52 3.61 1.51", "C4 -2.75 4.39 1.06", "Ru5 -0.05 0.28 -2.38", "C -1.54 2.17 1.00", "H -2.76 4.47 -0.05", "H -3.68 3.91 1.34", "H -2.75 5.41 1.44", "H -1.45 3.62 2.60", "H -0.62 4.10 1.12", "H -2.28 1.57 1.56", "H -1.91 2.17 -0.04", "H 0.09 1.18 2.06", "H 0.60 2.17 0.69", "H -1.22 -0.52 0.28", "O -2.73 -1.29 -1.22", "O -0.01 3.41 -1.25", "Ru -1.46 2.58 -2.38", "Ru 2.66 -4.40 -2.45", "Ru -1.41 1.07 -4.46", "Ru 1.33 1.06 -4.46", "Ru -0.04 -1.31 -4.46", "Ru -2.75 0.36 -2.38", "Ru -1.31 -2.12 -2.37", "Ru 1.41 2.57 -2.38", "Ru 2.67 0.36 -2.37", "Ru 1.24 -2.12 -2.37", "O -5.42 3.38 -1.23", "Ru -4.01 2.56 -2.38", "O 2.67 -1.29 -1.24", "Ru -0.04 -4.31 -2.37"]}, "run_times": ["the ground state of a slab in VASP, in PBEsol and then RPBE and then r²SCAN (83 atoms): 1,405 s on 16 vCPUs (AMD EPYC).", "a core hole of a slab in VASP, in PBEsol and then RPBE and then r²SCAN, 5 runs (83 atoms): 1,433 to 3,106 s each on 16 vCPUs (AMD EPYC, Intel Xeon)."]}